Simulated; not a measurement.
{"formula": "La2NiCuBi4", "space_group": "P-4m2", "property": "orbital make-up of the electronic states", "method": {"name": "r²SCAN+rVV10, with Löwdin's projections of the states", "program": "our DFT code", "known_error": "In our tests on 61 crystals, our DFT code and VASP agreed within 0.05 eV on a centre and 1 point on a share nine times in ten, but another choice of orbitals often changes a share by 10 to 60% of itself, and typically moves a centre by 0.1 eV, or by 0.3 for an early metal's d and 0.7 for a metal's p."}, "notes": ["Our DFT code projects the states on free atoms' orbitals, made orthogonal by Löwdin's method, and our own script averages over energy, so counts and shares are approximate.", "A shell's centre is the mean energy of the middle 80% of its filled states, over all its element's atoms, and its marks are the means around their 10% and 90% points. Its count includes its share of the bonds, so a formally empty shell has one too.", "Energies are from the Fermi level, and states are counted down to −12 eV, or −17 for La 5d, Bi 6s and Bi 6p. A shell may have gaps between its marks, so its centre is a mean and needn't be a level. Weight in a distant band can pull a mark far out, and the centre too.", "Densities of states are of both spins, and are converged to about 5%, except beside narrow peaks and in dips. Those at the Fermi level are averaged over about 0.1 eV, so beside a steep edge they take in its tail.", "The rest of the states lies in shells that aren't named, such as most elements' outer s, or in no orbital, as between the atoms. Most metals' empty p shells aren't projected on, so their neighbours' counts and shares take in part of that weight.", "The d shell of La is wide enough to take in part of the neighbours' states, so its weight in the filled states and at the Fermi level can be too high.", "The f shell of La is empty in the free atom, so its count is mixed in from other states, and its weight in the filled states and at the Fermi level depends much on the projection.", "These states are calculated without spin–orbit coupling, which would split Bi 6p."], "structure": {"cell": {"a": 4.575, "c": 9.975}, "sites": [["La", "2g", 0, 0.5, 0.2323], ["Ni", "1a", 0, 0, 0], ["Cu", "1b", 0.5, 0.5, 0], ["Bi", "1c", 0.5, 0.5, 0.5], ["Bi", "1d", 0, 0, 0.5], ["Bi", "2g", 0, 0.5, 0.8598]], "relaxed_in": "r²SCAN+rVV10", "starting_structure": "a calculated one from the Open Quantum Materials Database"}, "values": {"filled_shells": {"La 5d": {"electrons_per_atom": 2.3, "centre_eV": null, "lower_mark_eV": null, "upper_mark_eV": -0.5}, "La 4f": {"electrons_per_atom": 0.2, "centre_eV": -1.5, "lower_mark_eV": -4.6, "upper_mark_eV": -0.2}, "Ni 3d": {"electrons_per_atom": 9.0, "centre_eV": -1.37, "lower_mark_eV": -2.6, "upper_mark_eV": -0.6}, "Cu 3d": {"electrons_per_atom": 9.7, "centre_eV": -3.25, "lower_mark_eV": -3.9, "upper_mark_eV": -2.2}, "Bi 6s": {"electrons_per_atom": 1.7, "centre_eV": -11.01, "lower_mark_eV": -12.0, "upper_mark_eV": -7.3}, "Bi 6p": {"electrons_per_atom": 3.4, "centre_eV": -2.7, "lower_mark_eV": -4.9, "upper_mark_eV": -0.8}}, "states_at_the_fermi_level_per_eV_per_atom": 0.46, "mean_states_per_eV_per_atom_in_ranges_from_the_fermi_level": {"−1.5 to 0 eV": 0.97, "−0.3 to 0 eV": 0.52, "0 to 0.3 eV": 0.32, "0 to 1.5 eV": 0.33}, "shares_at_the_fermi_level_percent": {"Bi 6p": 39, "Ni 3d": 23, "La 5d": 22, "La 4f": 6, "Cu 3d": 3, "Bi 6s": 2, "the rest": 5}, "states_at_the_fermi_level_per_eV_per_atom_of_its_element": {"La 5d": 0.41, "La 4f": 0.11, "Ni 3d": 0.85, "Cu 3d": 0.11, "Bi 6s": 0.021, "Bi 6p": 0.36}}, "ground_state": {"method": "r²SCAN+rVV10", "program": "our DFT code", "energy_above_hull_meV_per_atom": 24, "magnetic_order": "none"}, "notes_on_the_results": {"notes": ["Part of La 5d lies far down, among the s bands, which pull its lower mark down to −8.2 eV, and can pull its centre too, which comes out at −2.37 eV, so neither is given as a value.", "Within 1.5 eV of the Fermi level the density of states, per eV and atom and averaged over about 0.1 eV, is highest (1.56) at −1.30 eV. It stays above half of that from −2.08 to −0.73 eV, which reaches beyond those 1.5 eV. Within 1.5 eV of the Fermi level it is lowest (0.21) at +1.00 eV."]}, "run_times": {"this_property": ["Our DFT code, r²SCAN+rVV10 single point with density of states (8 atoms, 256 k-points, 1,372-point k-mesh for the density of states): 41 s on 16 vCPUs (AMD EPYC)."]}}